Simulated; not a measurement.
{"formula": "LiCdPuO5", "space_group": "C2/c", "property": "relaxed structure and formation energy", "method": {"name": "r²SCAN", "program": "dft", "known_error": "On compounds of Pa to Cm in our tests, with or without rVV10, it missed over 50 measured formation enthalpies by 0.07 to 0.08 eV per atom and 147 volumes by 2.2% on average."}, "notes": ["A learned potential took the relaxation's first steps, and DFT finished it. No distortion of lower symmetry was looked for, except any that an order of spins or orbitals brings, so the crystal may be unstable against one.", "The values with spin–orbit coupling rest on a further run, with no atom moved and the spins started along c. All the others leave it out. With Pa to Cm we haven't tested the coupling's effect on the formation energy against measurement, and it can differ much between functionals and between programs.", "The hull is built from a list of measured and predicted phases of these elements, in the same method. Most of those were relaxed by a learned potential and then loosely by DFT, which in a few left the potential's cell as it was.", "In our tests the cohesive energies of Th to Cm missed by up to 1 eV per atom.", "The density takes Pu's mass number as 244.", "A label such as O1 counts that element's sites, in the structure's order.", "The formation energy is relative to bcc Li, hcp Cd, distorted δ-Pu (not its usual form, antiferromagnetic in r²SCAN, unlike the real metal) and O₂ molecules.", "Our list of phases has no other structure of this formula, so none was compared.", "A partly filled 5f shell has several states in r²SCAN, and a calculation can end in one that is up to 0.1 eV per atom above the lowest, with another gap and another ranking of the magnetic orders.", "The moments on plutonium are the spins alone, without the orbital moment, which opposes the spin and is usually as large or larger. The real moments on plutonium, and their order, may be quite different, or they may vanish.", "Plutonium has no stable isotope, so this crystal is radioactive.", "Its gap is called direct or indirect in the zone of the magnetic cell, which is twice as large as the crystal's primitive cell and folds its bands. r²SCAN puts the filled 5f levels of plutonium too high and the empty ones too low, so the real gap may be much wider than r²SCAN's, as it was by 1.5 to 2 eV in our tests of three dioxides.", "With spin–orbit coupling a gap in r²SCAN is usually too narrow, so it needn't be nearer the real one than the gap without.", "r²SCAN can choose the wrong magnetic order, or give one to a crystal that really has none."], "caution": "Some of these results are doubtful; see the notes after them.", "structure": {"cell": {"a": 6.472, "b": 9.814, "c": 7.659, "beta": 112.05}, "sites": [["Li", "4e", 0, 0.0431, 0.25], ["Cd", "4e", 0, 0.4416, 0.25], ["Pu", "4c", 0.25, 0.25, 0], ["O", "4e", 0, 0.6699, 0.25], ["O", "8f", 0.0321, 0.1792, 0.0713], ["O", "8f", 0.2376, 0.4321, 0.1256]], "relaxed_in": "r²SCAN", "before_relaxation": {"source": "a calculated one from the Alexandria database", "space_group": "C2/c", "cell": {"a": 6.672, "b": 10.048, "c": 7.71, "beta": 111.82}, "sites": [["Li", "4e", 0, 0.0373, 0.25], ["Cd", "4e", 0, 0.4509, 0.25], ["Pu", "4c", 0.25, 0.25, 0], ["O", "4e", 0, 0.6771, 0.25], ["O", "8f", 0.0429, 0.1728, 0.0747], ["O", "8f", 0.2323, 0.4293, 0.126]]}}, "values": {"formation_energy_eV_per_atom": -2.037, "energy_above_hull_meV_per_atom": 68, "cohesive_energy_eV_per_atom": 4.55, "band_gap_eV": 1.54, "gap_is_direct": true, "least_direct_gap_eV": 1.54, "density_g_per_cm3": 6.53, "volume_Å3_per_atom": 14.09, "magnetic_order": "antiferromagnetic", "kind_of_order_is_decided_in_this_method": true, "net_moment_μB_per_formula_unit": 0.0, "formation_energy_with_spin_orbit_eV_per_atom": -2.109, "band_gap_with_spin_orbit_eV": 1.25, "dimensions_of_bonding": 3, "is_polar": false, "nearest_neighbours_Å": {"Pu–O": 1.83, "Li–O": 1.94, "Cd–O": 2.09}, "neighbours": {"Li": "4 O (2 at 1.94 and 2 at 1.98 Å) [LiO₄ tetrahedron, angles 95 to 115°]", "Cd": "7 O (3 at 2.09 to 2.24 and 4 at 2.96 to 2.98 Å)", "Pu": "6 O (2 at 1.83, 2 at 2.05 and 2 at 2.14 Å) [PuO₆ octahedron, uneven bonds]", "O1": "2 Pu at 2.14 Å and 1 Cd at 2.24 Å", "O2": "1 Pu at 1.83 Å, 1 Li at 1.98 Å and 1 Cd at 2.96 Å", "O3": "1 Li at 1.94 Å, 1 Pu at 2.05 Å and 2 Cd at 2.09 and 2.98 Å"}, "shortest_distances_of_other_pairs_Å": {"Li–Cd": 3.39, "Cd–Pu": 3.49, "Li–Pu": 3.5, "Li–Li": 3.92, "Pu–Pu": 3.98, "Cd–Cd": 4.0}, "lowest_mixture_of_other_formulas": [{"formula": "Li2PuO4", "space_group": "Pnma", "share_of_atoms": 0.438, "formation_energy_eV_per_atom": -2.549, "structure_is_by_analogy": true}, {"formula": "CdPuO4", "space_group": "Cmmm", "share_of_atoms": 0.375, "formation_energy_eV_per_atom": -2.216, "structure_is_by_analogy": true}, {"formula": "CdO", "space_group": "Fm-3m", "share_of_atoms": 0.125, "formation_energy_eV_per_atom": -1.257, "structure_is_from": "the Materials Project"}, {"formula": "O2", "space_group": "C2/m", "share_of_atoms": 0.062, "formation_energy_eV_per_atom": -0.028, "structure_is_from": "the Materials Project"}], "energy_above_that_mixture_meV_per_atom": 68}, "notes_on_the_results": {"notes": ["Through its 4 O, Li shares an edge with 1 Cd, and corners with 4 Cd and 4 Pu. Through its 7 O, Cd shares edges with 1 Li, 2 Cd and 4 Pu, and corners with 4 Li. Through its 6 O, Pu shares edges with 4 Cd, and corners with 4 Li and 2 Pu (Pu–O–Pu 137°).", "Its band edges weren't searched for again with spin–orbit coupling, so its gap with that may be too wide."]}, "run_times": {"relaxation_and_ground_state": ["The learned potential PET-OMat, first guess at the structure, which DFT may not use (16 atoms): 10 s on 4 vCPUs (AMD EPYC).", "r²SCAN single point, 6 runs (16 atoms): from 14 s (45 k-points, light settings) to 41 s (45 k-points, spin-polarised) on 4 vCPUs (Intel Xeon), summing to 3.2 min.", "r²SCAN single point, 18 runs (spin-polarised): from 13 s (16 atoms, 45 k-points, light settings) to 2.1 min (32 atoms, 24 k-points, light settings) on 16 vCPUs (Intel Xeon), summing to 16 min.", "r²SCAN relaxation (16 atoms, 45 k-points, spin-polarised, 10 steps): 1.7 min on 16 vCPUs (Intel Xeon).", "r²SCAN single point with band energies, 3 runs (32 atoms, spin-polarised): from 40 s (20 k-points, bands at 15 k-points) to 2.0 min (96 k-points, bands at 80 k-points) on 16 vCPUs (Intel Xeon), summing to 3.9 min.", "r²SCAN+SOC single point with band energies (32 atoms, 20 k-points, bands at 15 k-points): 5.6 min on 16 vCPUs (Intel Xeon).", "Together these used 7.4 vCPU-hours."]}}